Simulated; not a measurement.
{"formula": "FePt14Ga", "space_group": "Amm2", "property": "altermagnetism and spin splitting", "method": {"name": "r²SCAN", "program": "dft", "known_error": "Its classing of a given order agreed with a second analysis for all 137 antiferromagnets in our tests, so it is as sure as the calculated order and structure."}, "notes": ["The values leave out spin–orbit coupling.", "The remaining notes are on the crystal's structure and ground state.", "r²SCAN puts the magnetic metals Cr, Fe and Co too low in energy beside many of their compounds, so one that has been made can seem unstable, most of all where that element is among its competing phases.", "r²SCAN can give a metal moments that are too large, or that the real one lacks, and can choose the wrong order."], "caution": "The crystal's structure or ground state is in some doubt; see the notes after the results.", "values": {"is_altermagnet": false, "largest_spin_moment_within_a_sphere_μB": 3.51}, "structure": {"cell": {"a": 9.307, "b": 5.5, "c": 9.496}, "sites": [["Fe", "2a", 0, 0, 0], ["Pt", "2b", 0.5, 0, 0.0881], ["Pt", "2b", 0.5, 0, 0.5889], ["Pt", "4c", 0.247, 0, 0.8175], ["Pt", "4c", 0.2494, 0, 0.3154], ["Pt", "4d", 0, 0.2479, 0.2643], ["Pt", "4e", 0.5, 0.25, 0.3396], ["Pt", "8f", 0.2325, 0.2503, 0.066], ["Ga", "2a", 0, 0, 0.5069]], "relaxed_in": "r²SCAN", "starting_structure": "a calculated one from the Alexandria database"}, "ground_state": {"method": "r²SCAN", "program": "dft", "energy_above_hull_meV_per_atom": 70, "magnetic_order": "antiferromagnetic"}, "notes_on_the_results": {"notes": ["In the calculated order, spins are opposed in 2/3 of the Fe–Fe pairs at 5.49 Å. The real crystal's pattern can be another.", "It isn't an altermagnet, since a translation takes one spin's atoms to the other's, which makes the two spins' bands the same at every k-point. None of the orders that were searched is one.", "The remaining notes are on the crystal's structure and ground state.", "The crystal's relaxation moved far from the starting structure."]}}